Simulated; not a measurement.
{"material": "amorphous GeO₂", "defect": "Ti in place of Ge", "method": "These results are calculated by density functional theory, in the hybrid HSE06 unless a key names another functional. The film is modelled by 6 periodic cells, with no surface, which were chosen from 11 for a low energy and a wide gap. First the learned potential PET-MAD-S 1.6 quenched them from the melt at about 60 K/ps, with springs to keep hot anions from pairing. r²SCAN then aged each by keeping whichever of over 100 local disturbances lowered it, and r²SCAN+rVV10 relaxed it to zero stress. Plain r²SCAN then relaxed its atoms once more. Each site is a random Ge atom of a cell. The film only relaxes about the defect, and isn't melted or annealed with it, so an impurity that was there during growth may be bonded otherwise. Our plane-wave PAW DFT code relaxed each charge at fixed volume and spin, first in r²SCAN (500 eV) from distorted starts and from the neighbouring charges' structures, and then in HSE06 (450 eV) from the best of those, at the k-point (¼, ¼, ¼), with Γ too for the band edges. Spin–orbit coupling and zero-point motion are left out. Charged cells have Kumagai and Oba's correction, and vertical levels that of Gake et al., both in our own code, with the film's dielectric constants from perturbation theory in r²SCAN, at Γ in one to three of its cells.", "known_error": "In our tests, mostly on vacancies, H and main-group guests in oxides and nitrides, a site's thermodynamic level in HSE06 moved by 0.05 eV in VASP at the same structures (root mean square), by 0.2 in a cell four times as large, and by 0.2 with 60% more starts, which moved a mean of six sites by 0.1. Most hardly moved, and a few by 1 eV or more. Those starts moved HSE06's vertical levels by 0.4 eV, and formation energies in both HSE06 and r²SCAN by 0.2, apart from two sites in Si₃N₄. Where we compared them, HSE06's gaps of such cells lay from about 1.5 eV under measured ones (SiO₂ and AlN) to about 1 over (Nb₂O₅), so whether a level near an edge is in a real film's gap isn't settled.", "check_against_measurements": "In HSE06, eleven vertical levels in amorphous oxides were 0.9 eV from measured absorption, photoemission and detrapping energies (root mean square), which misses our bar of 0.6, though an absorption also has the attraction that these leave out. The error in a change was 1.2 eV, against 2.1 for predicting none. HSE06's thermodynamic levels in two silicate glasses failed against redox potentials in melts: under 80% of pairs were in order, and changes were worse than predicting none. A melt compensates each charge and these cells don't, and the errors follow the defect's charge, by about 1 eV for each unit.", "definitions": "A level is the Fermi level at which two relaxed charges are equal in energy, whatever barrier lies between them. A vertical level keeps the atoms of its first charge, and has no attraction between electron and hole. Each method's edges are its own highest filled and lowest empty levels of the same cell with nothing added. They can be tail states, and they and the film's own traps can lie on the miscoordinated atoms that a fast quench leaves. U is the level at which a charge gains an electron less that at which it loses one. It is given only at sites where every carrier is on or beside the defect, and the spin on the Ti changes in both steps with no bond between anions made or broken, so its mean needn't be the difference of the mean levels. A carrier counts as spread if under about half of it lies in a sphere of 15 atoms' volume. So small a cell can't hold a shallow, hydrogen-like state. A state with no unpaired electron is spin-restricted. Each method has its own state of each charge, which is the lowest that it found, except that one with a spread carrier has to be 0.7 eV lower to count, and one with a carrier trapped elsewhere 0.5 eV. Charges that weren't tried can be lower, as the film itself can trap further carriers. A bond is any contact within 0.45 Å of the covalent radii's sum that no third atom bridges at over 80°. Formation energies have the Fermi level at the method's own valence edge, and exchange atoms with ω-Ti and Ge. They leave out what the glass itself gained, where undoing the defect shows a gain. If the Ti held all the change, its formal valence would be the charge plus 4. An atom's spin or share is that in its Voronoi cell.", "charges_tried": ["+1", "0", "−1", "−2"], "site": "6 of 6", "place_angstrom": [-0.35, 6.58, 10.3], "bonds_of_the_Ge_that_was_there_in_r2scan": "O at 1.75, O at 1.75, O at 1.76, O at 1.78 Å", "the_host_cells_atoms_by_number_of_bonds_in_r2scan": {"Ge": {"4": 36}, "O": {"2": 72}}, "structure_before_relaxing_made_from_the_r2scan_host": {"lattice_angstrom": [[12.216, -0.336, -0.375], [-0.352, 12.298, 0.174], [-0.378, 0.186, 11.481]], "positions_angstrom": {"Ge1": [4.86, 0.44, 0.19], "Ge2": [6.83, 8.52, 10.1], "Ge3": [-0.54, 3.35, 10.43], "Ge4": [0.73, 9.36, 10.86], "Ge5": [4.32, 2.21, 8.97], "Ge6": [9.07, 8.0, 1.31], "Ge7": [1.39, 0.42, 5.83], "Ge8": [5.92, 10.61, 8.27], "Ge9": [1.84, 3.31, 5.37], "Ge10": [2.24, 6.26, 4.77], "Ge11": [1.4, 2.48, 8.1], "Ge12": [11.34, 9.26, 7.46], "Ge13": [0.03, 0.58, 3.05], "Ge14": [2.13, 7.08, 8.0], "Ge15": [7.05, 9.04, 5.98], "Ge16": [1.27, 8.75, 3.51], "Ge17": [6.58, 1.39, 7.22], "Ge18": [6.08, 2.75, 1.65], "Ge19": [10.29, 5.98, 3.48], "Ge20": [3.29, 4.46, 1.14], "Ge21": [4.14, 5.23, 9.86], "Ge22": [1.81, 9.72, 6.42], "Ge23": [4.03, 10.02, 10.54], "Ge24": [3.63, 7.49, 2.4], "Ge25": [1.88, 1.79, 1.03], "Ge26": [6.91, 4.95, 11.27], "Ge27": [7.38, 5.02, 2.96], "Ge28": [11.21, 3.07, 3.67], "Ge29": [9.01, 1.97, 5.55], "Ge30": [6.43, 7.96, 3.19], "Ge31": [9.42, 6.96, 6.29], "Ge32": [11.46, 10.01, 1.29], "Ge33": [9.22, 1.82, 8.48], "Ge34": [9.28, 11.52, 6.87], "Ge35": [8.71, 6.24, 9.04], "O36": [11.63, 1.87, 2.5], "O37": [2.03, 3.4, 1.7], "O38": [2.29, 3.55, 7.04], "O39": [2.88, 4.55, 10.86], "O40": [0.54, 10.41, 0.48], "O41": [0.18, 3.42, 8.85], "O42": [-0.02, 9.72, 9.33], "O43": [9.75, 2.62, 7.01], "O44": [10.88, 11.55, 1.84], "O45": [1.59, 0.6, 2.27], "O46": [3.52, 6.52, 8.88], "O47": [2.37, 8.69, 2.14], "O48": [0.56, 1.89, -0.12], "O49": [5.15, 1.23, 10.16], "O50": [9.58, 0.33, 5.34], "O51": [1.99, 6.26, 6.47], "O52": [7.41, 7.42, 8.84], "O53": [8.11, 7.6, -0.08], "O54": [2.33, 1.67, 4.97], "O55": [-0.35, 4.98, 11.04], "O56": [7.47, 2.04, 8.59], "O57": [10.27, 6.95, 2.03], "O58": [6.99, 3.31, 3.04], "O59": [6.51, 3.29, 11.62], "O60": [4.78, 3.91, 1.82], "O61": [9.41, 0.08, 8.22], "O62": [2.63, 1.84, 9.15], "O63": [5.15, 8.23, 2.01], "O64": [6.4, 11.95, 7.29], "O65": [4.89, 1.72, 7.39], "O66": [8.73, 5.37, 3.98], "O67": [9.08, 5.65, 7.42], "O68": [2.01, 11.43, 6.69], "O69": [8.31, 10.18, 6.35], "O70": [6.22, 6.23, 3.46], "O71": [10.04, 9.28, 0.63], "O72": [10.02, 8.15, 7.45], "O73": [4.78, 3.89, 8.95], "O74": [5.81, 9.23, 7.19], "O75": [5.75, 1.04, 1.59], "O76": [2.24, 9.49, 4.76], "O77": [9.56, 2.81, 4.15], "O78": [-0.15, 12.2, 4.83], "O79": [3.34, 1.26, 0.28], "O80": [10.88, 10.87, 7.05], "O81": [10.2, 6.75, 9.81], "O82": [3.65, 7.04, 4.11], "O83": [11.3, 4.65, 2.97], "O84": [0.3, 7.75, 11.42], "O85": [0.6, 6.76, 8.8], "O86": [2.43, 4.57, 4.33], "O87": [7.99, 8.47, 2.6], "O88": [8.1, 4.91, 10.01], "O89": [4.17, 11.19, 11.86], "O90": [10.01, 2.49, 9.87], "O91": [5.13, 8.65, 10.6], "O92": [2.62, 8.74, 7.64], "O93": [0.89, 7.09, 3.99], "O94": [7.26, 2.0, 5.72], "O95": [0.08, 3.34, 5.4], "O96": [2.45, 9.33, 10.61], "O97": [4.36, 10.87, 9.03], "O98": [10.63, 6.73, 5.05], "O99": [-0.19, 9.58, 3.14], "O100": [7.88, 5.41, 1.32], "O101": [7.87, 7.52, 5.71], "O102": [6.14, 9.1, 4.48], "O103": [7.12, 10.16, 9.5], "O104": [0.17, 9.12, 6.52], "O105": [5.48, 5.87, 10.8], "O106": [0.64, 1.18, 7.22], "O107": [3.06, 6.14, 1.46], "Ti108": [-0.35, 6.58, 10.3]}}, "gap_in_hse06_ev": 5.16, "gap_in_r2scan_ev": 3.88, "levels": [{"charges": "+1/0", "above_valence_edge_in_hse06_ev": 0.48, "below_conduction_edge_in_hse06_ev": 4.68, "above_valence_edge_in_r2scan_ev": -0.22, "notes_on_hse06": ["Here the spin changes on the atoms beside the Ti, and hardly on the Ti itself."]}, {"charges": "0/−1", "above_valence_edge_in_hse06_ev": 5.46, "below_conduction_edge_in_hse06_ev": -0.31, "above_valence_edge_in_r2scan_ev": 4.77, "notes_on_hse06": ["Here it lies above the conduction edge, so charge −1 is at best metastable."]}, {"charges": "−1/−2", "above_valence_edge_in_hse06_ev": 4.89, "below_conduction_edge_in_hse06_ev": 0.27, "above_valence_edge_in_r2scan_ev": 3.61, "notes_on_hse06": ["Here neither charge is the lowest anywhere in the gap."]}, {"charges": "0/−2", "above_valence_edge_in_hse06_ev": 5.18, "below_conduction_edge_in_hse06_ev": -0.02, "above_valence_edge_in_r2scan_ev": 4.19, "notes_on_hse06": ["Here it lies above the conduction edge, so charge −2 is at best metastable."]}], "vertical_levels": [{"from_charge": "+1", "to_charge": "0", "above_valence_edge_in_hse06_ev": 2.19, "below_conduction_edge_in_hse06_ev": 2.96}, {"from_charge": "−1", "to_charge": "0", "above_valence_edge_in_hse06_ev": 4.13, "below_conduction_edge_in_hse06_ev": 1.03}, {"from_charge": "−2", "to_charge": "−1", "above_valence_edge_in_hse06_ev": 2.84, "below_conduction_edge_in_hse06_ev": 2.32}], "u_by_charge_in_hse06_ev": {"−1": -0.57}, "states_in_hse06": [{"charge": "+1", "unpaired_electrons": 1, "carriers": "on or beside the defect", "lowest_of_the_charges_tried_at_fermi_levels": "below 0.48 eV", "formation_energy_in_r2scan_ev": -4.49, "correction_included_in_hse06_ev": 0.28, "bonds_of_the_added_Ti": "O at 1.77, O at 1.78, O at 1.80, O at 1.97 Å", "atoms_with_most_spin": [{"atom": "O81", "spin": 0.67, "from_the_added_atom_angstrom": 2.0, "bonds": "Ge at 1.83, Ti at 1.97 Å"}, {"atom": "O72", "spin": 0.29, "from_the_added_atom_angstrom": 3.5, "bonds": "Ge at 1.78, Ge at 1.83 Å"}], "other_minima": [{"uncorrected_energy_over_this_in_hse06_ev": 0.34, "unpaired_electrons": 1}], "unpaired_electrons_tried_in_either_method": [1], "starts": {"HSE06": 3, "r²SCAN": 8}, "largest_force_ev_per_angstrom": 0.035, "relaxed_positions_of_atoms_that_moved_over_0.15_angstrom": {"Ge14": [2.41, 7.11, 7.88], "Ge20": [3.41, 4.51, 0.95], "Ge21": [4.33, 5.27, 9.7], "Ge35": [8.59, 6.19, 8.9], "O37": [2.28, 3.33, 1.5], "O39": [2.97, 4.76, 10.68], "O45": [1.59, 0.72, 2.38], "O46": [3.86, 6.53, 8.63], "O53": [8.26, 7.59, -0.22], "O59": [6.79, 3.24, 11.67], "O60": [4.98, 4.05, 1.49], "O62": [2.64, 2.0, 9.23], "O67": [8.97, 5.6, 7.3], "O72": [10.13, 7.98, 7.51], "O73": [4.9, 3.86, 8.88], "O75": [5.63, 1.14, 1.62], "O79": [3.17, 0.77, 0.24], "O81": [10.24, 6.82, 9.39], "O85": [1.0, 6.76, 8.89], "O87": [7.95, 8.53, 2.46], "O88": [8.33, 4.96, 10.08], "O89": [4.4, 11.17, 11.87], "O92": [2.76, 8.8, 7.55], "O105": [5.68, 5.82, 10.67], "Ti108": [-0.16, 6.56, 10.23]}}, {"charge": "0", "unpaired_electrons": 0, "lowest_of_the_charges_tried_at_fermi_levels": "above 0.48 eV", "formation_energy_in_r2scan_ev": -4.7, "bonds_of_the_added_Ti": "O at 1.78, O at 1.80, O at 1.83, O at 1.83 Å", "unpaired_electrons_tried_in_either_method": [0], "starts": {"HSE06": 2, "r²SCAN": 10}, "largest_force_ev_per_angstrom": 0.017, "relaxed_positions_of_atoms_that_moved_over_0.15_angstrom": {"Ge3": [-0.6, 3.21, 10.55], "Ge14": [2.29, 7.09, 7.96], "Ge21": [4.26, 5.25, 9.76], "Ge25": [1.91, 1.64, 1.03], "O37": [2.23, 3.27, 1.55], "O39": [2.93, 4.69, 10.74], "O41": [0.07, 3.3, 8.95], "O43": [9.68, 2.6, 7.15], "O45": [1.58, 0.67, 2.43], "O46": [3.76, 6.5, 8.69], "O48": [0.54, 1.74, -0.03], "O55": [-0.38, 4.84, 11.12], "O59": [6.69, 3.21, 11.65], "O60": [4.9, 3.98, 1.6], "O62": [2.62, 1.97, 9.27], "O77": [9.53, 2.9, 4.3], "O79": [3.17, 0.73, 0.28], "O81": [10.27, 6.61, 9.65], "O85": [0.89, 6.75, 8.95], "O89": [4.4, 11.12, 11.86], "O90": [9.96, 2.32, 10.0]}}, {"charge": "−1", "unpaired_electrons": 1, "carriers": "on or beside the defect", "formation_energy_in_r2scan_ev": 0.07, "correction_included_in_hse06_ev": 0.26, "bonds_of_the_added_Ti": "O at 1.90, O at 1.90, O at 1.93, O at 1.96 Å", "atoms_with_most_spin": [{"atom": "Ti108", "spin": 0.88}], "other_minima": [{"uncorrected_energy_over_this_in_hse06_ev": 0.34, "unpaired_electrons": 1, "carriers": "some spread over the cell"}, {"uncorrected_energy_over_this_in_hse06_ev": 0.37, "unpaired_electrons": 1, "carriers": "some trapped elsewhere in the film"}], "unpaired_electrons_tried_in_either_method": [1], "starts": {"HSE06": 3, "r²SCAN": 11}, "largest_force_ev_per_angstrom": 0.043, "relaxed_positions_of_atoms_that_moved_over_0.15_angstrom": {"Ge3": [-0.65, 3.17, 10.57], "Ge14": [2.31, 7.12, 7.98], "Ge20": [3.33, 4.44, 0.98], "Ge21": [4.26, 5.26, 9.75], "Ge25": [1.9, 1.61, 0.99], "Ge33": [9.16, 1.64, 8.55], "O37": [2.21, 3.25, 1.51], "O38": [2.19, 3.6, 7.14], "O39": [2.93, 4.67, 10.72], "O40": [0.52, 10.6, 0.47], "O41": [0.04, 3.27, 8.96], "O42": [-0.01, 9.95, 9.32], "O43": [9.67, 2.54, 7.12], "O45": [1.57, 0.67, 2.42], "O46": [3.81, 6.5, 8.66], "O48": [0.53, 1.67, -0.07], "O55": [-0.5, 4.75, 11.2], "O56": [7.42, 1.84, 8.64], "O59": [6.65, 3.18, 11.67], "O60": [4.86, 3.95, 1.63], "O61": [9.36, -0.07, 8.17], "O62": [2.62, 1.97, 9.27], "O69": [8.28, 10.17, 6.19], "O75": [5.62, 1.06, 1.65], "O77": [9.52, 2.89, 4.28], "O79": [3.17, 0.68, 0.28], "O80": [10.86, 10.85, 6.89], "O81": [10.1, 6.71, 9.96], "O84": [0.25, 7.99, 11.49], "O85": [0.95, 6.87, 8.97], "O88": [8.08, 4.8, 9.92], "O89": [4.46, 11.13, 11.85], "O90": [9.94, 2.18, 9.98], "O92": [2.79, 8.78, 7.56], "O96": [2.44, 9.55, 10.61], "Ti108": [-0.3, 6.51, 10.44]}}, {"charge": "−2", "unpaired_electrons": 0, "carriers": "on or beside the defect", "formation_energy_in_r2scan_ev": 3.68, "correction_included_in_hse06_ev": 0.98, "bonds_of_the_added_Ti": "O at 1.76, O at 1.85, O at 1.88, O at 1.91, Ge at 2.78 Å", "other_minima": [{"uncorrected_energy_over_this_in_hse06_ev": 1.7, "unpaired_electrons": 0, "carriers": "some spread over the cell"}], "unpaired_electrons_tried_in_either_method": [0, 2], "starts": {"HSE06": 2, "r²SCAN": 17}, "largest_force_ev_per_angstrom": 0.02, "relaxed_positions_of_atoms_that_moved_over_0.15_angstrom": {"Ge2": [6.95, 8.64, 10.34], "Ge3": [-0.7, 3.03, 10.29], "Ge4": [0.7, 9.18, 10.75], "Ge6": [9.03, 8.23, 1.63], "Ge7": [1.72, 0.38, 5.62], "Ge8": [5.96, 10.58, 8.45], "Ge9": [1.63, 3.29, 5.38], "Ge11": [1.37, 2.25, 8.1], "Ge12": [11.62, 9.45, 7.4], "Ge14": [2.5, 7.15, 7.88], "Ge15": [7.11, 8.92, 6.27], "Ge16": [1.29, 8.59, 3.34], "Ge17": [6.37, 1.24, 7.2], "Ge18": [5.81, 2.91, 1.43], "Ge19": [10.04, 5.89, 3.67], "Ge20": [3.03, 4.81, 0.61], "Ge21": [4.42, 5.35, 9.59], "Ge22": [2.05, 9.71, 6.16], "Ge24": [3.78, 7.39, 2.39], "Ge26": [7.07, 4.97, 11.34], "Ge27": [7.11, 5.18, 2.99], "Ge28": [10.97, 2.96, 3.68], "Ge29": [8.76, 1.86, 5.53], "Ge30": [6.42, 8.26, 3.37], "Ge31": [9.57, 6.99, 6.61], "Ge32": [11.57, 10.03, 1.19], "Ge33": [9.04, 1.71, 8.47], "Ge35": [9.18, 6.37, 9.49], "O36": [11.35, 1.81, 2.46], "O37": [2.03, 3.51, 1.29], "O38": [1.94, 3.55, 7.07], "O39": [2.87, 5.12, 10.33], "O40": [0.53, 10.42, 0.33], "O41": [-0.21, 2.47, 8.71], "O42": [0.34, 10.06, 9.17], "O43": [9.45, 2.56, 6.98], "O45": [1.62, 0.95, 2.37], "O46": [4.07, 6.53, 8.36], "O47": [2.34, 8.32, 1.98], "O48": [0.43, 1.77, -0.06], "O49": [5.08, 1.33, 10.29], "O50": [9.36, 0.24, 5.34], "O52": [7.93, 7.63, 9.3], "O53": [7.83, 7.93, 0.43], "O54": [2.46, 1.81, 4.94], "O55": [-0.37, 4.71, 10.3], "O56": [7.3, 1.86, 8.56], "O57": [10.06, 7.02, 2.34], "O58": [6.2, 3.69, 2.97], "O59": [6.79, 3.31, 11.8], "O60": [4.48, 3.57, 0.58], "O62": [2.59, 2.19, 9.33], "O63": [5.09, 8.56, 2.28], "O64": [6.3, 11.81, 7.28], "O65": [4.7, 1.57, 7.49], "O66": [8.48, 5.2, 4.05], "O67": [9.39, 5.77, 7.84], "O68": [2.5, 11.39, 6.11], "O69": [8.37, 10.05, 6.54], "O70": [6.22, 6.54, 3.58], "O72": [10.39, 8.22, 7.53], "O73": [4.95, 3.86, 8.86], "O74": [5.97, 9.06, 7.57], "O75": [5.57, 1.18, 1.63], "O76": [2.37, 9.29, 4.51], "O77": [9.31, 2.68, 4.13], "O78": [0.0, 12.29, 4.77], "O79": [3.09, 0.75, 0.22], "O80": [10.91, 10.96, 6.91], "O81": [10.67, 6.81, 10.23], "O82": [3.61, 6.86, 4.07], "O83": [11.07, 4.6, 3.12], "O84": [1.2, 6.15, 11.95], "O85": [1.17, 6.96, 8.97], "O86": [2.14, 4.53, 4.31], "O87": [8.03, 8.81, 2.95], "O88": [8.49, 5.03, 10.38], "O89": [4.4, 11.2, 11.93], "O90": [9.8, 2.31, 9.89], "O92": [2.91, 8.79, 7.36], "O94": [7.01, 1.87, 5.7], "O95": [-0.11, 3.06, 5.36], "O98": [10.53, 6.52, 5.23], "O99": [-0.09, 9.55, 3.02], "O100": [7.75, 5.54, 1.41], "O101": [7.96, 7.42, 6.06], "O102": [6.13, 9.13, 4.84], "O103": [7.16, 10.29, 9.72], "O104": [0.36, 9.38, 6.37], "O105": [5.79, 5.86, 10.54], "O106": [1.2, 0.77, 7.22], "O107": [4.07, 5.96, 1.48], "Ti108": [0.23, 6.45, 10.51]}}]}